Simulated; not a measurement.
{"subject": "Diffusion of Pd in place of Al, with one Al vacancy, along the Σ3 (112)[1-10] symmetric tilt boundary of Al3Sc (L12)", "series": ["Vacancies, alone or with a guest, diffusing along the Σ3 (112)[1-10] symmetric tilt boundary of Al3Sc (L12), in which the moving element changes", "Diffusion of Pd in place of Al, with one Al vacancy, along grain boundaries of Al3Sc (L12), in which the boundary changes"], "method": "Plane-wave PAW r²SCAN, at a cutoff of 390 eV, with no spin–orbit coupling, zero-point energy, tunnelling or entropy. The periodic cell has 240 sites and one defect, 13.6 Å from its images. Its size is fixed, as are the atoms at its second boundary, 12.8 Å away. The perfect crystal's cell has 108 sites, and meshes that are about as dense. A learned potential proposed the defect's forms and the hops between them, some of several atoms at once, within about 4.5 Å of the boundary. An optimiser of ours then relaxed on r²SCAN's forces the forms that might be lowest, and the forms and saddles of the lowest routes, aiming at 0.03 eV/Å, on 2 k-points and with a Gaussian smearing of 0.25 eV. Those runs had no spin. It passed by those of the host's hops that the potential, corrected by the case's DFT results, put about 0.3 eV or more under their route's top. Hops in which atoms pass from site to site in a ring round the cell, or that take an antisite about half its width from the rest of the defect, were left out. Each relaxed hop was traced from end to end, in steps that move no atom by more than about 1 Å, so a short one may have no points but its ends and its top. No frequencies were calculated. Each energy is a single point on 15 k-points, with a search for lower electronic states, extrapolated from a smearing of 0.15 eV. There the program solves a few k-points and interpolates to the rest, and the search's trials take a coarser mesh. The other methods are such single points on r²SCAN's deciding structures, on 15 k-points, scaled to their own volume of Al3Sc: PBEsol (360 eV, lengths × 0.9961) and RPBE (360 eV, lengths × 1.0128). Lengths, charges and moments are r²SCAN's. A route is a chain of hops that carries Pd on without end, at least partly along the named direction, and its migration barrier is its highest point over that defect's lowest form. A guest and its vacancy or extra atom travel together, within about half the cell's width, so routes on which they part are left out. Of the host's atoms only Al was sent from site to site, so forms and routes with antisites weren't sought, though any that turned up count. They could raise or lower the barrier. Each migration barrier counts from the lowest state in its own cell, so where the boundary binds the mover it can have a higher one than the crystal and still carry more.", "known_errors": "In random cases without a gap, a second search, twice as hard and on another potential, changed the easiest direction's value by 0.03 eV on average (2% of the mean value), and by over 0.1 eV in 4 of 32, and the other direction's by 0.02 eV on average (1% of the mean value), and by over 0.1 eV in 3 of 32. In tests, mostly of metals' grain boundaries, a new search in a cell of about twice the area changed the easiest direction's value by 0.15 eV on average (8% of the mean value), and by over 0.1 eV in 7 of 12, and the other direction's by 0.13 eV on average (6% of the mean value), and by over 0.1 eV in 3 of 11. One ordered boundary or interface at 0 K isn't a real one, which is more disordered and has many routes. ", "lab_check": "Too few measurements could be compared to pass or fail our migration barriers in conducting compounds. The mean error of r²SCAN was 1.56 eV for 3 loosely measured activation energies of guests in films of TiN (205% of their size, with all of ours too high). Such measurements disagree widely, and a film may have open gaps between its grains.", "clean_boundary": {"method": "r²SCAN", "crystal": "L12", "sigma": 3, "disorientation_deg": 60.0, "energy_J_m2": 0.94, "excess_volume_A": 0.29, "roomiest_hole_radius_A": 2.17, "roomiest_hole_radius_in_the_bulk_A": 2.04, "repeat_in_coincidence_cells": 2, "found_by": "A search of 9,263 trials on interatomic potentials, ranked by the learned PET-MAD, varied the grains' slide, the boundary's number of atoms and its repeat, at the crystal's composition. r²SCAN relaxed the lowest candidates, and this is the lowest of those that ended soundly, or the simplest that ties with it. Another form lies within 3% of its energy.", "parted_faces": "That work of separation is to the faces that its cut leaves. "}, "in_the_perfect_crystal": [{"defect": "Pd in place of Al, with one Al vacancy", "searched": {"PET-MAD": {"starts": 30, "forms": 9, "paths": 21}, "r²SCAN": {"forms": 9, "paths": 3, "further_tops_looked_at": 3}}, "forms": [{"form": "A", "Pd": {"neighbours_A": {"Al": [2.79, 2.8, 2.8, 2.81, 2.81, 2.81, 2.82, 2.82], "Sc": [2.95, 2.95, 2.96, 2.96]}, "next_atom_beyond_those_A": 4.07, "Voronoi_volume_A3": 16.4, "from_the_nearest_Al_site_A": 0.01, "Bader_charge_e": -1.84}, "emptiest_Al_site_before_it_was_emptied": {"neighbours_A": {"Sc": [2.89, 2.89, 2.89, 2.89], "Al": [2.89, 2.89, 2.89, 2.89, 2.89, 2.89, 2.89, 2.89]}, "next_atom_beyond_those_A": 4.09, "Voronoi_volume_A3": 17.1}, "nearest_atom_to_that_site_now_A": 2.85, "Pd_to_that_A": 7.64, "over_the_lowest_form_eV": {"r²SCAN": 0.0}}, {"form": "B", "Pd": {"neighbours_A": {"Al": [2.8, 2.8, 2.8, 2.8, 2.81, 2.81, 2.81, 2.81], "Sc": [2.95, 2.95, 2.96, 2.96]}, "next_atom_beyond_those_A": 4.07, "Voronoi_volume_A3": 16.4, "from_the_nearest_Al_site_A": 0.01, "Bader_charge_e": -1.86}, "emptiest_Al_site_before_it_was_emptied": {"neighbours_A": {"Sc": [2.89, 2.89, 2.89, 2.89], "Al": [2.89, 2.89, 2.89, 2.89, 2.89, 2.89, 2.89, 2.89]}, "next_atom_beyond_those_A": 4.09, "Voronoi_volume_A3": 17.1}, "nearest_atom_to_that_site_now_A": 2.85, "Pd_to_that_A": 5.77, "over_the_lowest_form_eV": {"r²SCAN": 0.02}}, {"form": "C", "Pd": {"neighbours_A": {"Al": [2.79, 2.79, 2.8, 2.8, 2.81, 2.81, 2.81, 2.84], "Sc": [2.95, 2.95, 2.96, 2.96]}, "next_atom_beyond_those_A": 4.07, "Voronoi_volume_A3": 16.4, "from_the_nearest_Al_site_A": 0.02, "Bader_charge_e": -1.85}, "emptiest_Al_site_before_it_was_emptied": {"neighbours_A": {"Sc": [2.89, 2.89, 2.89, 2.89], "Al": [2.89, 2.89, 2.89, 2.89, 2.89, 2.89, 2.89, 2.89]}, "next_atom_beyond_those_A": 4.09, "Voronoi_volume_A3": 17.1}, "nearest_atom_to_that_site_now_A": 2.85, "Pd_to_that_A": 5.02, "over_the_lowest_form_eV": {"r²SCAN": 0.05}}, {"form": "D", "Pd": {"neighbours_A": {"Al": [2.72, 2.76, 2.76, 2.8, 2.8, 2.81, 2.82], "Sc": [2.9, 2.91, 2.97, 2.97]}, "next_atom_beyond_those_A": 4.01, "Voronoi_volume_A3": 17.3, "from_the_nearest_Al_site_A": 0.11, "Bader_charge_e": -1.87}, "emptiest_Al_site_before_it_was_emptied": {"neighbours_A": {"Sc": [2.89, 2.89, 2.89, 2.89], "Al": [2.89, 2.89, 2.89, 2.89, 2.89, 2.89, 2.89, 2.89]}, "next_atom_beyond_those_A": 4.09, "Voronoi_volume_A3": 17.1}, "nearest_atom_to_that_site_now_A": 2.78, "Pd_to_that_A": 3.0, "over_the_lowest_form_eV": {"r²SCAN": 0.23}}], "main_hops": [{"hop": 1, "between_forms": ["C", "D"], "atoms_that_move_A": [["Al", 2.89]], "Al_at_the_top": {"neighbours_A": {"Al": [2.54, 2.54, 2.92, 2.95], "Sc": [2.76, 2.77]}, "next_atom_beyond_those_A": 3.4, "Voronoi_volume_A3": 21.5, "Bader_charge_e": -0.73}, "top_over_its_two_ends_eV": {"r²SCAN": [1.19, 1.01]}, "top_over_the_lowest_form_eV": {"r²SCAN": 1.24}}, {"hop": 2, "between_forms": ["D", "D"], "atoms_that_move_A": [["Pd", 3.1]], "Pd_at_the_top": {"neighbours_A": {"Al": [2.42, 2.42, 2.49, 2.63]}, "next_atom_beyond_those_A": 2.98, "Voronoi_volume_A3": 20.3, "Bader_charge_e": -2.29}, "top_over_its_two_ends_eV": {"r²SCAN": [1.13, 1.13]}, "top_over_the_lowest_form_eV": {"r²SCAN": 1.36}}], "lowest_route_in_any_direction": {"hops_in_a_repeat": 8, "repeat_A": 4.09, "highest_hop": 2, "migration_barrier_eV": {"r²SCAN": 1.36, "PBEsol": 1.43, "RPBE": 1.21}}}], "at_the_boundary": [{"defect": "Pd in place of Al, with one Al vacancy", "searched": {"PET-MAD": {"starts": 292, "forms": 284, "paths": 379}, "r²SCAN": {"forms": 31, "paths": 19, "further_tops_looked_at": 10}}, "forms": [{"form": "A", "Pd": {"height_A": 1.86, "neighbours_A": {"Al": [2.57, 2.57, 2.77, 2.77, 2.78, 2.79, 2.83, 2.83], "Sc": [2.85, 2.98, 2.98]}, "next_atom_beyond_those_A": 3.99, "Voronoi_volume_A3": 15.9, "from_the_nearest_Al_site_A": 0.07, "Bader_charge_e": -2.1}, "emptiest_Al_site_before_it_was_emptied": {"height_A": 0.87, "neighbours_A": {"Sc": [2.82, 2.82, 3.1], "Al": [2.84, 2.84, 2.9, 2.9, 2.98, 2.98, 3.04, 3.04]}, "next_atom_beyond_those_A": 3.5, "Voronoi_volume_A3": 18.5}, "nearest_atom_to_that_site_now_A": 2.75, "Pd_to_that_A": 3.88, "over_the_lowest_form_eV": {"r²SCAN": 0.0}}, {"form": "B", "Pd": {"height_A": 0.42, "neighbours_A": {"Al": [2.56, 2.61, 2.65, 2.7, 2.71, 2.85], "Sc": [2.79, 2.81, 2.81]}, "next_atom_beyond_those_A": 3.75, "Voronoi_volume_A3": 17.2, "from_the_nearest_Al_site_A": 0.2, "Bader_charge_e": -2.23}, "emptiest_Al_site_before_it_was_emptied": {"height_A": 0.87, "neighbours_A": {"Sc": [2.82, 2.82, 3.1], "Al": [2.84, 2.84, 2.9, 2.9, 2.98, 2.98, 3.04, 3.04]}, "next_atom_beyond_those_A": 3.5, "Voronoi_volume_A3": 18.5}, "nearest_atom_to_that_site_now_A": 2.6, "Pd_to_that_A": 3.06, "over_the_lowest_form_eV": {"r²SCAN": 0.04}}, {"form": "C", "Pd": {"height_A": 0.94, "neighbours_A": {"Al": [2.65, 2.65, 2.67, 2.71, 2.74, 2.8, 2.81], "Sc": [2.89, 2.96, 3.07]}, "next_atom_beyond_those_A": 3.94, "Voronoi_volume_A3": 17.0, "from_the_nearest_Al_site_A": 0.14, "Bader_charge_e": -2.02}, "emptiest_Al_site_before_it_was_emptied": {"height_A": 0.87, "neighbours_A": {"Sc": [2.82, 2.82, 3.1], "Al": [2.84, 2.84, 2.9, 2.9, 2.98, 2.98, 3.04, 3.04]}, "next_atom_beyond_those_A": 3.5, "Voronoi_volume_A3": 18.5}, "nearest_atom_to_that_site_now_A": 2.72, "Pd_to_that_A": 3.17, "over_the_lowest_form_eV": {"r²SCAN": 0.15}}, {"form": "D", "Pd": {"height_A": 0.37, "neighbours_A": {"Al": [2.55, 2.64, 2.69, 2.71, 2.72, 2.85], "Sc": [2.73, 2.76, 2.83]}, "next_atom_beyond_those_A": 3.4, "Voronoi_volume_A3": 16.5, "from_the_nearest_Al_site_A": 0.18, "Bader_charge_e": -2.23}, "emptiest_Al_site_before_it_was_emptied": {"height_A": 0.42, "neighbours_A": {"Al": [2.72, 2.72, 2.73, 2.76, 2.91, 2.97], "Sc": [2.76, 2.79, 2.88, 2.93]}, "next_atom_beyond_those_A": 3.67, "Voronoi_volume_A3": 17.3}, "nearest_atom_to_that_site_now_A": 2.49, "Pd_to_that_A": 3.08, "over_the_lowest_form_eV": {"r²SCAN": 0.2}}, {"form": "E", "Pd": {"height_A": 0.75, "neighbours_A": {"Al": [2.42, 2.43, 2.47, 2.59, 2.6], "Sc": [2.7]}, "next_atom_beyond_those_A": 3.34, "Voronoi_volume_A3": 18.3, "from_the_nearest_Al_site_A": 1.79, "Bader_charge_e": -2.93}, "emptiest_Al_site_before_it_was_emptied": {"height_A": 0.35, "neighbours_A": {"Al": [2.67, 2.78, 2.78, 2.82, 2.85, 2.9, 2.91], "Sc": [2.77, 2.79, 2.84]}, "next_atom_beyond_those_A": 3.46, "Voronoi_volume_A3": 17.1}, "nearest_atom_to_that_site_now_A": 1.88, "Pd_to_that_A": 1.88, "over_the_lowest_form_eV": {"r²SCAN": 0.38}}, {"form": "F", "Pd": {"height_A": 0.5, "neighbours_A": {"Al": [2.51, 2.51, 2.6, 2.6, 2.91, 2.92], "Sc": [3.05, 3.05]}, "next_atom_beyond_those_A": 3.81, "Voronoi_volume_A3": 19.2, "from_the_nearest_Al_site_A": 1.47, "Bader_charge_e": -2.0}, "emptiest_Al_site_before_it_was_emptied": {"height_A": 1.91, "neighbours_A": {"Al": [2.67, 2.67, 2.82, 2.82, 2.83, 2.83, 2.92, 2.92], "Sc": [2.84, 2.9, 2.9]}, "next_atom_beyond_those_A": 3.89, "Voronoi_volume_A3": 16.6}, "nearest_atom_to_that_site_now_A": 2.6, "Pd_to_that_A": 2.6, "over_the_lowest_form_eV": {"r²SCAN": 0.5}}, {"form": "G", "Pd": {"height_A": 1.2, "neighbours_A": {"Al": [2.64, 2.66, 2.67, 2.67, 2.89, 2.92, 3.13], "Sc": [2.86, 2.89, 2.99]}, "next_atom_beyond_those_A": 3.81, "Voronoi_volume_A3": 18.4, "from_the_nearest_Al_site_A": 0.34, "Bader_charge_e": -1.9}, "emptiest_Al_site_before_it_was_emptied": {"height_A": 0.89, "neighbours_A": {"Al": [2.73, 2.76, 2.79, 2.85, 2.86, 2.91, 2.92, 3.04], "Sc": [2.95, 2.98, 3.08]}, "next_atom_beyond_those_A": 3.94, "Voronoi_volume_A3": 17.8}, "nearest_atom_to_that_site_now_A": 2.74, "Pd_to_that_A": 3.23, "over_the_lowest_form_eV": {"r²SCAN": 0.56}}, {"form": "H", "Pd": {"height_A": 0.58, "neighbours_A": {"Al": [2.49, 2.56, 2.64, 2.66, 2.79, 2.8], "Sc": [3.12, 3.19]}, "next_atom_beyond_those_A": 3.77, "Voronoi_volume_A3": 20.4, "from_the_nearest_Al_site_A": 1.53, "Bader_charge_e": -1.95}, "emptiest_Al_site_before_it_was_emptied": {"height_A": 2.32, "neighbours_A": {"Al": [2.73, 2.83, 2.84, 2.87, 2.93, 3.08, 3.17, 3.46, 3.5], "Sc": [2.83, 2.93, 3.09, 3.48]}, "next_atom_beyond_those_A": 3.93, "Voronoi_volume_A3": 18.9}, "nearest_atom_to_that_site_now_A": 2.27, "Pd_to_that_A": 2.27, "over_the_lowest_form_eV": {"r²SCAN": 0.75}}, {"form": "I", "Pd": {"height_A": 0.4, "neighbours_A": {"Al": [2.64, 2.65, 2.67, 2.92, 2.94], "Sc": [2.7, 2.74, 2.81, 2.83]}, "next_atom_beyond_those_A": 3.45, "Voronoi_volume_A3": 17.5, "from_the_nearest_Al_site_A": 0.18, "Bader_charge_e": -1.98}, "emptiest_Al_site_before_it_was_emptied": {"height_A": 0.89, "neighbours_A": {"Al": [2.73, 2.76, 2.79, 2.8, 2.86, 3.02, 3.12], "Sc": [2.88, 2.88, 2.95, 3.11]}, "next_atom_beyond_those_A": 3.93, "Voronoi_volume_A3": 17.9}, "nearest_atom_to_that_site_now_A": 2.52, "Pd_to_that_A": 2.91, "over_the_lowest_form_eV": {"r²SCAN": 0.83}}, {"form": "J", "Pd": {"height_A": 0.41, "neighbours_A": {"Al": [2.63, 2.64, 2.73, 2.86, 2.98], "Sc": [2.75, 2.75, 2.8, 2.83]}, "next_atom_beyond_those_A": 3.54, "Voronoi_volume_A3": 17.9, "from_the_nearest_Al_site_A": 0.15, "Bader_charge_e": -1.95}, "emptiest_Al_site_before_it_was_emptied": {"height_A": 1.83, "neighbours_A": {"Al": [2.72, 2.73, 2.77, 2.78, 2.89, 2.99, 3.03], "Sc": [2.92, 2.94, 2.94, 3.18]}, "next_atom_beyond_those_A": 3.95, "Voronoi_volume_A3": 17.8}, "nearest_atom_to_that_site_now_A": 2.54, "Pd_to_that_A": 2.85, "over_the_lowest_form_eV": {"r²SCAN": 0.89}}], "main_hops": [{"hop": 1, "between_forms": ["E", "D"], "atoms_that_move_A": [["Pd", 2.05]], "Pd_at_the_top": {"height_A": 0.49, "neighbours_A": {"Al": [2.44, 2.49, 2.53], "Sc": [2.59]}, "next_atom_beyond_those_A": 2.94, "Voronoi_volume_A3": 18.3, "Bader_charge_e": -2.17}, "top_over_its_two_ends_eV": {"r²SCAN": [0.6, 0.78]}, "top_over_the_lowest_form_eV": {"r²SCAN": 0.98}}, {"hop": 2, "between_forms": ["one that isn't listed", "I"], "atoms_that_move_A": [["Al", 2.99]], "Al_at_the_top": {"height_A": 0.74, "neighbours_A": {"Al": [2.76, 2.77, 2.79, 2.82, 3.1, 3.38, 3.45], "Sc": [2.8, 2.82]}, "next_atom_beyond_those_A": 3.46, "Voronoi_volume_A3": 21.0, "Bader_charge_e": -0.28}, "top_over_the_lowest_form_eV": {"r²SCAN": 1.11}}, {"hop": 3, "between_forms": ["one that isn't listed", "one that isn't listed"], "atoms_that_move_A": [["Al", 2.85]], "Al_at_the_top": {"height_A": 0.12, "neighbours_A": {"Al": [2.46, 2.72, 2.9], "Sc": [2.68], "Pd": [3.04]}, "next_atom_beyond_those_A": 3.29, "Voronoi_volume_A3": 21.9}, "top_over_the_lowest_form_eV": {"r²SCAN": 1.11}}, {"hop": 4, "between_forms": ["one that isn't listed", "one that isn't listed"], "atoms_that_move_A": [["Al", 2.69]], "Al_at_the_top": {"height_A": 1.91, "neighbours_A": {"Pd": [2.48], "Al": [2.63, 2.63], "Sc": [2.82, 2.85]}, "next_atom_beyond_those_A": 3.2, "Voronoi_volume_A3": 21.6, "Bader_charge_e": 0.21}, "top_over_the_lowest_form_eV": {"r²SCAN": 1.15}}, {"hop": 5, "between_forms": ["C", "G"], "atoms_that_move_A": [["Pd", 3.35]], "Pd_at_the_top": {"height_A": 0.4, "neighbours_A": {"Al": [2.45, 2.57, 2.59]}, "next_atom_beyond_those_A": 2.86, "Voronoi_volume_A3": 21.6, "Bader_charge_e": -1.61}, "top_over_its_two_ends_eV": {"r²SCAN": [1.04, 0.63]}, "top_over_the_lowest_form_eV": {"r²SCAN": 1.19}}, {"hop": 6, "between_forms": ["I", "J"], "atoms_that_move_A": [["Al", 2.33]], "Al_at_the_top": {"height_A": 0.42, "neighbours_A": {"Pd": [2.48], "Sc": [2.93, 2.94, 3.36], "Al": [3.06, 3.19, 3.23, 3.29, 3.31]}, "next_atom_beyond_those_A": 3.45, "Voronoi_volume_A3": 23.1, "Bader_charge_e": 0.26}, "top_over_its_two_ends_eV": {"r²SCAN": [0.38, 0.33]}, "top_over_the_lowest_form_eV": {"r²SCAN": 1.21}}, {"hop": 7, "between_forms": ["H", "F"], "atoms_that_move_A": [["Al", 2.82]], "Al_at_the_top": {"height_A": 2.67, "neighbours_A": {"Pd": [2.43], "Al": [2.58, 2.62, 2.75, 2.88], "Sc": [2.89]}, "next_atom_beyond_those_A": 3.31, "Voronoi_volume_A3": 20.4, "Bader_charge_e": 0.23}, "top_over_its_two_ends_eV": {"r²SCAN": [0.52, 0.77]}, "top_over_the_lowest_form_eV": {"r²SCAN": 1.26}}], "lowest_route_along_[1-10]": {"hops_in_a_repeat": 26, "repeat_A": {"[1-10]": 11.56, "[11-1]": 0.0}, "highest_hop": 6, "migration_barrier_eV": {"r²SCAN": 1.21, "PBEsol": 0.96, "RPBE": 0.98}}, "lowest_route_along_[11-1]": {"hops_in_a_repeat": 15, "repeat_A": {"[1-10]": 0.0, "[11-1]": 7.08}, "highest_hop": 7, "migration_barrier_eV": {"r²SCAN": 1.26, "PBEsol": 1.33, "RPBE": 1.11}}}], "result": {"in the perfect crystal": {"migration_barrier_eV": {"r²SCAN": 1.36, "PBEsol": 1.43, "RPBE": 1.21}}, "along [1-10]": {"migration_barrier_eV": {"r²SCAN": 1.21, "PBEsol": 0.96, "RPBE": 0.98}}, "along [11-1]": {"migration_barrier_eV": {"r²SCAN": 1.26, "PBEsol": 1.33, "RPBE": 1.11}}, "segregation_energy_eV_negative_if_bound": {"r²SCAN": -0.38, "PBEsol": -0.23, "RPBE": -0.17}, "easiest_top_over_the_lowest_state_in_the_perfect_crystal_eV": {"r²SCAN": 0.83, "PBEsol": 0.74, "RPBE": 0.82}, "easiest_direction_less_the_perfect_crystal_eV": {"r²SCAN": -0.14, "PBEsol": -0.47, "RPBE": -0.23}, "agreement": "The methods agree on the sign. In r²SCAN, PBEsol and RPBE the migration barrier is lower along the boundary. They span 0.33 eV, or 70% of the largest.", "with_the_segregation_energy_counted": {"about": "That difference plus the segregation energy is the change in the activation energy of the flux that this defect carries, while it's dilute and in equilibrium with the perfect crystal. A strongly bound one soon fills its sites, and then gains less. Another defect may carry more.", "easiest_direction_less_the_perfect_crystal_eV": {"r²SCAN": -0.53, "PBEsol": -0.7, "RPBE": -0.39}, "agreement": "The methods agree on the sign. In r²SCAN, PBEsol and RPBE that flux has a lower activation energy along the boundary. They span 0.31 eV, or 44% of the largest."}, "log10_rates": {"about": "The common logarithm of (kT/h) exp(−E/kT), per second, with that migration barrier as E. The prefactor is assumed, and entropies and correlation are left out, so it may be off by a few powers of ten. It's for a defect that is already there.", "at_100_C": {"easiest direction": {"r²SCAN": -3.5, "PBEsol": -0.1, "RPBE": -0.3, "spread": 3.4}, "perfect crystal": {"r²SCAN": -5.5, "PBEsol": -6.4, "RPBE": -3.5, "spread": 2.9}}, "at_400_C": {"easiest direction": {"r²SCAN": 4.1, "PBEsol": 6.0, "RPBE": 5.8, "spread": 1.9}, "perfect crystal": {"r²SCAN": 3.0, "PBEsol": 2.4, "RPBE": 4.1, "spread": 1.7}}}}, "structures": {"of": "Pd in place of Al, with one Al vacancy, at the boundary, relaxed in r²SCAN", "cell_A": [[11.5587, 7.0782, 0.0], [-11.5587, 7.0782, 0.0], [0.0, 0.0, 25.6101]], "boundary_at_z_A": 12.81, "symbols": "Sc Sc Sc Sc Sc Sc Sc Sc Sc Sc Al Al Al Al Al Al Al Al Al Al Al Al Al Al Al Al Al Al Al Al Al Al Al Al Al Al Al Al Al Al Sc Sc Sc Sc Sc Sc Sc Sc Sc Sc Sc Sc Sc Sc Sc Sc Sc Sc Sc Sc Sc Sc Sc Sc Sc Sc Sc Sc Sc Sc Sc Sc Sc Sc Sc Sc Sc Sc Sc Sc Sc Sc Sc Sc Sc Sc Sc Sc Sc Sc Al Al Al Al Al Al Al Al Al Al Al Al Al Al Al Al Al Al Al Al Al Al Al Al Al Al Al Al Al Al Al Al Al Al Al Al Al Al Al Al Al Al Al Al Al Al Al Al Al Al Al Al Al Al Al Al Al Al Al Al Al Al Al Al Al Al Al Al Al Al Al Al Al Al Al Al Al Al Al Al Al Al Al Al Al Al Al Al Al Al Al Al Al Al Al Al Al Al Al Al Al Al Al Al Al Al Al Al Al Al Al Al Al Al Al Al Al Al Al Al Al Al Al Al Al Al Al Al Al Al Al Al Al Al Al Al Al Al Al Al Al Al Al Al Al Al Al Al Pd", "lowest_form_A": [[0.0, 2.24, 0.12], [2.96, 2.21, 0.86], [8.6, 2.21, 0.86], [2.88, 4.8, 23.65], [8.68, 4.8, 23.65], [0.0, 9.32, 0.12], [2.96, 9.29, 0.86], [8.6, 9.29, 0.86], [2.88, 11.88, 23.65], [8.68, 11.88, 23.65], [4.39, 4.61, 0.35], [7.17, 4.61, 0.35], [1.48, 4.7, 0.42], [10.07, 4.7, 0.42], [5.78, 2.12, 0.87], [1.39, 7.02, 1.83], [10.17, 7.02, 1.83], [7.18, 6.94, 1.86], [4.37, 6.94, 1.86], [5.78, 4.84, 23.7], [0.0, 4.73, 23.75], [10.0, 0.05, 24.72], [7.21, 0.09, 24.72], [4.35, 0.09, 24.72], [1.56, 0.05, 24.72], [4.39, 11.69, 0.35], [7.17, 11.69, 0.35], [1.48, 11.78, 0.42], [10.07, 11.78, 0.42], [5.78, 9.2, 0.87], [1.39, 14.1, 1.83], [10.17, 14.1, 1.83], [7.18, 14.02, 1.86], [4.37, 14.02, 1.86], [5.78, 11.91, 23.7], [0.0, 11.81, 23.75], [10.0, 7.13, 24.72], [7.21, 7.17, 24.72], [4.35, 7.17, 24.72], [1.56, 7.13, 24.72], [5.78, 4.56, 2.78], [0.0, 4.62, 2.78], [8.68, 6.96, 4.36], [2.88, 6.96, 4.36], [-0.0, 2.25, 5.98], [5.78, 2.24, 6.02], [2.9, 4.6, 7.77], [8.67, 4.6, 7.77], [5.78, 6.92, 9.35], [0.0, 6.98, 9.4], [8.75, 2.28, 10.87], [2.8, 2.28, 10.86], [0.02, 4.83, 12.92], [8.52, 4.86, 13.62], [3.03, 4.86, 13.62], [5.78, 2.48, 15.6], [0.0, 2.46, 15.58], [2.88, 0.12, 17.15], [8.67, 0.12, 17.15], [0.0, 4.82, 18.77], [5.78, 4.84, 18.81], [8.67, 2.47, 20.57], [2.89, 2.47, 20.57], [5.78, 0.13, 22.14], [-0.0, 0.1, 22.21], [5.78, 11.64, 2.78], [0.0, 11.69, 2.78], [8.67, 14.05, 4.37], [2.89, 14.04, 4.36], [0.0, 9.33, 5.98], [5.78, 9.31, 6.0], [2.9, 11.69, 7.77], [8.66, 11.69, 7.77], [5.78, 14.01, 9.35], [-0.0, 14.06, 9.4], [8.67, 9.35, 10.84], [2.89, 9.35, 10.84], [-0.02, 11.91, 12.92], [8.61, 11.95, 13.66], [2.95, 11.95, 13.66], [5.78, 9.6, 15.57], [-0.0, 9.54, 15.58], [2.89, 7.19, 17.16], [8.66, 7.19, 17.15], [0.0, 11.9, 18.77], [5.78, 11.92, 18.8], [8.66, 9.55, 20.57], [2.89, 9.55, 20.57], [5.78, 7.21, 22.14], [0.0, 7.18, 22.21], [8.66, 4.57, 2.75], [2.9, 4.57, 2.74], [1.43, 2.22, 3.42], [10.13, 2.22, 3.42], [7.22, 2.2, 3.48], [4.34, 2.2, 3.48], [0.0, 6.98, 4.35], [5.78, 6.96, 4.36], [1.45, 4.62, 5.22], [10.12, 4.62, 5.22], [7.23, 4.6, 5.23], [4.33, 4.6, 5.23], [8.67, 2.25, 6.0], [2.89, 2.25, 6.01], [4.33, 6.94, 6.86], [7.23, 6.95, 6.86], [10.12, 6.96, 6.87], [1.44, 6.96, 6.87], [-0.0, 4.62, 7.74], [5.78, 4.58, 7.75], [7.19, 2.25, 8.56], [4.37, 2.25, 8.56], [10.13, 2.24, 8.48], [1.43, 2.24, 8.48], [8.65, 6.94, 9.38], [2.91, 6.94, 9.38], [1.5, 4.7, 10.37], [10.06, 4.7, 10.37], [7.16, 4.57, 10.46], [4.4, 4.57, 10.46], [-0.02, 2.35, 10.95], [1.56, 7.04, 11.9], [4.34, 6.98, 11.9], [7.22, 6.98, 11.9], [10.0, 7.04, 11.9], [7.13, 2.42, 13.12], [4.42, 2.41, 13.12], [10.09, 2.37, 13.23], [1.48, 2.37, 13.23], [10.19, 0.05, 14.63], [1.37, 0.05, 14.63], [4.36, 0.14, 14.66], [7.2, 0.14, 14.66], [2.93, 2.52, 15.53], [8.63, 2.52, 15.53], [10.12, 4.86, 16.2], [1.44, 4.86, 16.2], [4.35, 4.87, 16.28], [7.21, 4.87, 16.28], [-0.0, 0.09, 17.14], [5.78, 0.11, 17.16], [10.11, 2.46, 18.02], [1.45, 2.46, 18.02], [4.33, 2.47, 18.04], [7.23, 2.47, 18.04], [2.89, 4.82, 18.78], [8.67, 4.82, 18.78], [7.23, 0.12, 19.66], [4.32, 0.12, 19.66], [1.44, 0.11, 19.67], [10.12, 0.11, 19.67], [0.0, 2.46, 20.55], [5.78, 2.49, 20.56], [4.33, 4.86, 21.28], [7.23, 4.86, 21.28], [1.43, 4.83, 21.28], [10.13, 4.83, 21.28], [2.9, 0.12, 22.19], [8.66, 0.12, 22.19], [10.06, 2.38, 23.18], [1.49, 2.38, 23.18], [4.36, 2.42, 23.29], [7.2, 2.42, 23.29], [8.66, 11.65, 2.75], [2.9, 11.65, 2.75], [1.42, 9.3, 3.41], [10.14, 9.3, 3.41], [7.22, 9.28, 3.47], [4.34, 9.28, 3.47], [0.0, 14.06, 4.35], [5.78, 14.04, 4.36], [1.45, 11.7, 5.22], [10.11, 11.7, 5.22], [7.23, 11.69, 5.23], [4.34, 11.69, 5.23], [8.68, 9.33, 5.98], [2.88, 9.33, 5.99], [4.33, 14.04, 6.88], [7.23, 14.04, 6.88], [10.12, 14.04, 6.87], [1.44, 14.04, 6.87], [0.01, 11.69, 7.75], [5.78, 11.66, 7.75], [7.23, 9.29, 8.46], [4.33, 9.29, 8.46], [10.12, 9.32, 8.47], [1.44, 9.32, 8.47], [8.66, 14.05, 9.38], [2.9, 14.04, 9.38], [1.5, 11.78, 10.37], [10.07, 11.78, 10.37], [7.2, 11.76, 10.51], [4.36, 11.76, 10.51], [5.78, 9.3, 10.89], [0.02, 9.43, 10.95], [1.54, 14.11, 11.92], [4.32, 14.12, 11.9], [7.23, 14.12, 11.9], [10.02, 14.11, 11.91], [7.17, 9.56, 13.15], [4.39, 9.57, 13.15], [10.07, 9.45, 13.22], [1.49, 9.45, 13.22], [5.78, 12.07, 13.65], [10.16, 7.12, 14.62], [1.4, 7.12, 14.62], [4.38, 7.21, 14.63], [7.18, 7.21, 14.63], [2.91, 9.57, 15.53], [8.65, 9.57, 15.53], [10.15, 11.94, 16.2], [1.41, 11.94, 16.2], [4.33, 11.95, 16.27], [7.23, 11.95, 16.27], [0.0, 7.17, 17.15], [5.78, 7.19, 17.15], [10.11, 9.53, 18.02], [1.45, 9.53, 18.02], [4.33, 9.54, 18.02], [7.22, 9.55, 18.03], [2.88, 11.9, 18.79], [8.68, 11.9, 18.79], [7.23, 7.21, 19.66], [4.33, 7.2, 19.66], [1.44, 7.19, 19.67], [10.12, 7.19, 19.67], [0.0, 9.54, 20.55], [5.78, 9.57, 20.55], [4.33, 11.94, 21.28], [7.23, 11.94, 21.27], [1.43, 11.91, 21.28], [10.13, 11.91, 21.28], [2.9, 7.2, 22.19], [8.66, 7.2, 22.19], [10.06, 9.46, 23.18], [1.49, 9.46, 23.18], [4.36, 9.49, 23.29], [7.2, 9.5, 23.29], [5.78, 2.2, 10.95]], "top_of_the_easiest_route_A": [[0.0, 2.24, 0.12], [2.96, 2.21, 0.86], [8.6, 2.21, 0.86], [2.88, 4.8, 23.65], [8.68, 4.8, 23.65], [0.0, 9.32, 0.12], [2.96, 9.29, 0.86], [8.6, 9.29, 0.86], [2.88, 11.88, 23.65], [8.68, 11.88, 23.65], [4.39, 4.61, 0.35], [7.17, 4.61, 0.35], [1.48, 4.7, 0.42], [10.07, 4.7, 0.42], [5.78, 2.12, 0.87], [1.39, 7.02, 1.83], [10.17, 7.02, 1.83], [7.18, 6.94, 1.86], [4.37, 6.94, 1.86], [5.78, 4.84, 23.7], [0.0, 4.73, 23.75], [10.0, 0.05, 24.72], [7.21, 0.09, 24.72], [4.35, 0.09, 24.72], [1.56, 0.05, 24.72], [4.39, 11.69, 0.35], [7.17, 11.69, 0.35], [1.48, 11.78, 0.42], [10.07, 11.78, 0.42], [5.78, 9.2, 0.87], [1.39, 14.1, 1.83], [10.17, 14.1, 1.83], [7.18, 14.02, 1.86], [4.37, 14.02, 1.86], [5.78, 11.91, 23.7], [0.0, 11.81, 23.75], [10.0, 7.13, 24.72], [7.21, 7.17, 24.72], [4.35, 7.17, 24.72], [1.56, 7.13, 24.72], [5.78, 4.56, 2.78], [0.0, 4.61, 2.78], [8.68, 6.96, 4.37], [2.89, 6.95, 4.36], [-0.0, 2.24, 5.98], [5.78, 2.22, 6.01], [2.89, 4.59, 7.77], [8.68, 4.58, 7.81], [5.78, 6.93, 9.34], [-0.01, 6.98, 9.43], [8.67, 2.16, 10.88], [2.87, 2.28, 10.85], [0.0, 4.8, 12.91], [8.57, 4.98, 13.66], [2.94, 4.87, 13.69], [5.78, 2.53, 15.57], [-0.0, 2.5, 15.58], [2.89, 0.12, 17.17], [8.69, 0.15, 17.13], [0.0, 4.83, 18.78], [5.78, 4.85, 18.8], [8.67, 2.48, 20.55], [2.89, 2.48, 20.57], [5.78, 0.14, 22.14], [-0.0, 0.1, 22.21], [5.78, 11.64, 2.78], [0.0, 11.69, 2.78], [8.68, 14.04, 4.36], [2.88, 14.03, 4.36], [-0.0, 9.32, 6.0], [5.78, 9.3, 6.0], [2.89, 11.67, 7.79], [8.66, 11.66, 7.75], [5.79, 14.01, 9.36], [-0.0, 14.02, 9.43], [8.68, 9.36, 10.85], [2.9, 9.32, 10.86], [0.02, 11.99, 13.05], [8.6, 11.93, 13.63], [2.97, 11.95, 13.67], [5.79, 9.62, 15.58], [0.0, 9.53, 15.54], [2.87, 7.2, 17.15], [8.67, 7.2, 17.16], [-0.01, 11.91, 18.77], [5.78, 11.93, 18.79], [8.66, 9.56, 20.57], [2.89, 9.56, 20.56], [5.78, 7.21, 22.14], [0.0, 7.18, 22.2], [8.66, 4.57, 2.75], [2.9, 4.56, 2.75], [1.42, 2.21, 3.42], [10.14, 2.21, 3.42], [7.23, 2.2, 3.48], [4.34, 2.19, 3.48], [0.0, 6.97, 4.36], [5.78, 6.95, 4.36], [1.44, 4.61, 5.23], [10.11, 4.61, 5.24], [7.23, 4.6, 5.24], [4.34, 4.6, 5.23], [8.68, 2.24, 6.0], [2.88, 2.24, 5.99], [4.33, 6.94, 6.86], [7.24, 6.93, 6.87], [10.12, 6.94, 6.89], [1.44, 6.95, 6.88], [-0.0, 4.6, 7.75], [5.78, 4.57, 7.76], [7.22, 2.19, 8.48], [4.33, 2.2, 8.48], [10.13, 2.22, 8.52], [1.43, 2.22, 8.48], [8.65, 6.93, 9.41], [2.89, 6.94, 9.39], [1.46, 4.7, 10.37], [10.05, 4.64, 10.5], [7.2, 4.63, 10.53], [4.36, 4.65, 10.48], [5.78, 2.22, 10.9], [-0.01, 2.33, 10.94], [1.56, 7.02, 11.92], [4.34, 6.97, 11.92], [7.2, 6.99, 11.91], [9.99, 7.04, 11.93], [7.18, 2.49, 13.15], [4.38, 2.47, 13.16], [1.49, 2.38, 13.22], [5.76, 4.99, 13.65], [10.12, 0.25, 13.23], [1.41, 0.08, 14.65], [4.39, 0.14, 14.67], [7.22, 0.16, 14.65], [2.9, 2.51, 15.55], [8.7, 2.51, 15.41], [10.14, 4.86, 16.18], [1.44, 4.86, 16.23], [4.34, 4.89, 16.27], [7.24, 4.87, 16.27], [0.0, 0.12, 17.16], [5.79, 0.13, 17.15], [10.11, 2.47, 17.98], [1.44, 2.47, 18.03], [4.33, 2.48, 18.03], [7.23, 2.48, 18.01], [2.88, 4.84, 18.79], [8.68, 4.84, 18.79], [7.24, 0.14, 19.66], [4.33, 0.14, 19.66], [1.44, 0.12, 19.68], [10.12, 0.12, 19.66], [-0.0, 2.47, 20.55], [5.78, 2.49, 20.54], [4.33, 4.87, 21.28], [7.23, 4.86, 21.27], [1.43, 4.84, 21.28], [10.13, 4.84, 21.28], [2.9, 0.13, 22.19], [8.66, 0.13, 22.18], [10.06, 2.39, 23.17], [1.49, 2.38, 23.18], [4.36, 2.42, 23.29], [7.2, 2.42, 23.28], [8.66, 11.64, 2.75], [2.9, 11.64, 2.75], [1.42, 9.29, 3.42], [10.14, 9.29, 3.41], [7.22, 9.27, 3.48], [4.33, 9.27, 3.48], [0.0, 14.05, 4.36], [5.78, 14.03, 4.36], [1.44, 11.68, 5.23], [10.12, 11.69, 5.22], [7.23, 11.68, 5.23], [4.33, 11.67, 5.24], [8.68, 9.31, 5.99], [2.88, 9.32, 6.0], [4.33, 14.01, 6.87], [7.23, 14.01, 6.87], [10.12, 14.02, 6.88], [1.44, 14.02, 6.88], [0.0, 11.67, 7.77], [5.78, 11.65, 7.76], [7.23, 9.28, 8.48], [4.33, 9.28, 8.47], [10.13, 9.31, 8.49], [1.43, 9.31, 8.5], [8.66, 13.99, 9.37], [2.9, 14.01, 9.41], [1.47, 11.72, 10.41], [10.03, 11.82, 10.41], [7.19, 11.72, 10.47], [4.35, 11.73, 10.51], [5.79, 9.31, 10.89], [-0.02, 9.38, 11.06], [1.58, 14.11, 11.92], [4.36, 14.06, 11.93], [7.23, 14.02, 11.94], [7.17, 9.54, 13.16], [4.4, 9.55, 13.16], [10.07, 9.45, 13.22], [1.49, 9.44, 13.23], [5.78, 12.05, 13.66], [10.18, 7.17, 14.66], [1.28, 7.1, 14.62], [4.34, 7.24, 14.67], [7.16, 7.24, 14.68], [2.9, 9.6, 15.55], [8.67, 9.61, 15.56], [10.17, 12.03, 16.14], [1.42, 11.95, 16.2], [4.34, 11.97, 16.28], [7.26, 11.99, 16.25], [-0.01, 7.2, 17.14], [5.77, 7.21, 17.16], [10.11, 9.56, 18.02], [1.44, 9.55, 18.01], [4.33, 9.56, 18.03], [7.23, 9.56, 18.03], [2.88, 11.91, 18.79], [8.68, 11.92, 18.77], [7.23, 7.21, 19.66], [4.32, 7.21, 19.66], [1.43, 7.2, 19.66], [10.12, 7.2, 19.67], [-0.0, 9.55, 20.54], [5.78, 9.57, 20.55], [4.33, 11.94, 21.27], [7.23, 11.95, 21.27], [1.43, 11.92, 21.28], [10.12, 11.92, 21.28], [2.9, 7.21, 22.19], [8.65, 7.21, 22.19], [10.06, 9.46, 23.18], [1.49, 9.46, 23.17], [4.36, 9.49, 23.28], [7.2, 9.49, 23.29], [10.02, 2.73, 13.14]]}, "run_times": ["search for forms and paths on the learned potential PET-MAD (239 atoms): 5,014 s on 16 vCPUs (AMD EPYC).", "r²SCAN relaxations of forms, paths and saddles in the DFT code, 17 runs (239 atoms): 23 to 85 s each on one H100.", "force constants on the learned potential PET-MAD, from which DFT's optimiser starts, 14 runs (239 atoms): 84 to 398 s each on 8 vCPUs (AMD EPYC, Intel Xeon).", "search for forms and paths on the learned potential PET-MAD, 11 runs (107 to 239 atoms): 2 to 1,010 s each on 8 vCPUs (AMD EPYC, Intel Xeon).", "r²SCAN single point, with a search for lower electronic states, in the DFT code, 18 runs (239 to 240 atoms): 45 to 80 s each on one H100.", "PBEsol stresses of the perfect crystal, for its lattice, in the DFT code (4 atoms): 5 s on 16 vCPUs (AMD EPYC).", "PBEsol single point, with a search for lower electronic states, in the DFT code, 5 runs (239 to 240 atoms): 28 to 30 s each on one H100.", "RPBE stresses of the perfect crystal, for its lattice, in the DFT code (4 atoms): 5 s on 16 vCPUs (AMD EPYC).", "RPBE single point, with a search for lower electronic states, in the DFT code, 5 runs (239 to 240 atoms): 28 to 37 s each on one H100.", "r²SCAN single point, with a search for lower electronic states, in the DFT code, in which at least one calculation stopped for want of memory: 258 s on 16 vCPUs (Intel Xeon).", "r²SCAN relaxations of forms, paths and saddles in the DFT code, 9 runs (107 atoms): 135 to 575 s each on 8 vCPUs (AMD EPYC 9755).", "r²SCAN single point, with a search for lower electronic states, in the DFT code, 7 runs (107 to 108 atoms): 280 to 413 s each on 8 vCPUs (AMD EPYC, AMD EPYC 9755).", "PBEsol single point, with a search for lower electronic states, in the DFT code, 4 runs (107 to 108 atoms): 115 to 142 s each on 8 vCPUs (AMD EPYC, AMD EPYC 9755).", "RPBE single point, with a search for lower electronic states, in the DFT code, 4 runs (107 to 108 atoms): 105 to 196 s each on 8 vCPUs (AMD EPYC, AMD EPYC 9755)."]}